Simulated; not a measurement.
{"series": "The resistance that guests add to the (20-21)[1-210] symmetric tilt boundary of Ru (hcp)", "what_changes": "the guest", "about": "These values are gathered from the members' own records, and the series may have further members that aren't given here. A pair of members is compared in the methods that have both. The methods disagree on it if two put it in opposite orders, each by more than any stated margin, and it's otherwise too close to tell if one is within that margin. Signs are counted likewise. A percentage is null where the mean size is within the margin. Agreement between methods doesn't show that they're right.", "quantities": [{"quantity": "the added specific resistance at 1.39 guests per nm², in fΩ m²", "methods_and_checks": [{"for": ["Ag", "Al", "B", "C", "Cl", "Cu", "F", "H", "Mg", "Mo", "N", "Ni", "O", "P", "S", "Si", "Sn", "Ta", "Ti", "W", "Zn"], "about": "Landauer transmission from plane-wave DFT, in r²SCAN, PBEsol and LAK (the meta-GGA of Lebeda, Aschebrock and Kümmel), across one flat, ordered boundary that r²SCAN relaxed from potentials' proposals. The resistance leaves out the perfect crystals' ballistic one. We found no usable measurement of what a known amount of an impurity adds to a boundary's resistance. On elemental metals' clean boundaries this method missed its lab check, as in earlier studies, since real polycrystals resisted up to several times as much. The guests are an ordered array, relaxed from the lowest site that a dilute search found."}, {"for": ["Co", "Mn"], "about": "The resistance leaves out the perfect crystals' ballistic one. We found no usable measurement of what a known amount of an impurity adds to a boundary's resistance. On elemental metals' clean boundaries this method missed its lab check, as in earlier studies, since real polycrystals resisted up to several times as much. The guests are an ordered array, relaxed from the lowest site that a dilute search found."}], "members": [{"member": "Ag", "note": "The clean boundary has 0.466 fΩ m² in r²SCAN. In r²SCAN and PBEsol and LAK this cell or the clean one lacks the second, refined self-consistent run, so their difference is less sure. In the transmission's longer slab r²SCAN leaves a force of 0.17 eV/Å on a relaxed atom.", "r²SCAN": 0.065, "PBEsol": 0.065, "LAK": 0.065}, {"member": "Al", "note": "The clean boundary has 0.466 fΩ m² in r²SCAN. In r²SCAN and PBEsol and LAK this cell or the clean one lacks the second, refined self-consistent run, so their difference is less sure. In the transmission's longer slab r²SCAN leaves a force of 0.17 eV/Å on a relaxed atom.", "r²SCAN": 0.099, "PBEsol": 0.099, "LAK": 0.099}, {"member": "B", "note": "The clean boundary has 0.466 fΩ m² in r²SCAN. In r²SCAN and PBEsol and LAK this cell or the clean one lacks the second, refined self-consistent run, so their difference is less sure. In the transmission's longer slab r²SCAN leaves a force of 0.16 eV/Å on a relaxed atom.", "r²SCAN": -0.018, "PBEsol": -0.02, "LAK": -0.018}, {"member": "C", "note": "The clean boundary has 0.466 fΩ m² in r²SCAN. In r²SCAN and PBEsol and LAK this cell or the clean one lacks the second, refined self-consistent run, so their difference is less sure. In the transmission's longer slab r²SCAN leaves a force of 0.17 eV/Å on a relaxed atom.", "r²SCAN": -0.034, "PBEsol": -0.036, "LAK": -0.034}, {"member": "Cl", "note": "The clean boundary has 0.466 fΩ m² in r²SCAN. In r²SCAN and PBEsol and LAK this cell or the clean one lacks the second, refined self-consistent run, so their difference is less sure. In the transmission's longer slab r²SCAN leaves a force of 0.17 eV/Å on a relaxed atom.", "r²SCAN": 0.076, "PBEsol": 0.072, "LAK": 0.08}, {"member": "Co", "r²SCAN": 0.024, "PBEsol": 0.016, "LDA": 0.016}, {"member": "Cu", "note": "The clean boundary has 0.466 fΩ m² in r²SCAN. In r²SCAN and PBEsol and LAK this cell or the clean one lacks the second, refined self-consistent run, so their difference is less sure. In the transmission's longer slab r²SCAN leaves a force of 0.17 eV/Å on a relaxed atom.", "r²SCAN": 0.067, "PBEsol": 0.068, "LAK": 0.066}, {"member": "F", "note": "The clean boundary has 0.466 fΩ m² in r²SCAN. In r²SCAN and PBEsol and LAK this cell or the clean one lacks the second, refined self-consistent run, so their difference is less sure. In the transmission's longer slab r²SCAN leaves a force of 0.17 eV/Å on a relaxed atom.", "r²SCAN": 0.073, "PBEsol": 0.073, "LAK": 0.073}, {"member": "H", "note": "The clean boundary has 0.466 fΩ m² in r²SCAN. In r²SCAN and PBEsol and LAK this cell or the clean one lacks the second, refined self-consistent run, so their difference is less sure. In the transmission's longer slab r²SCAN leaves a force of 0.17 eV/Å on a relaxed atom.", "r²SCAN": 0.008, "PBEsol": 0.008, "LAK": 0.008}, {"member": "Mg", "note": "The clean boundary has 0.466 fΩ m² in r²SCAN. In r²SCAN and PBEsol and LAK this cell or the clean one lacks the second, refined self-consistent run, so their difference is less sure. In the transmission's longer slab r²SCAN leaves a force of 0.17 eV/Å on a relaxed atom.", "r²SCAN": 0.1, "PBEsol": 0.101, "LAK": 0.1}, {"member": "Mn", "r²SCAN": 0.077, "PBEsol": 0.06, "LDA": 0.054}, {"member": "Mo", "note": "The clean boundary has 0.466 fΩ m² in r²SCAN. In r²SCAN and PBEsol and LAK this cell or the clean one lacks the second, refined self-consistent run, so their difference is less sure. In the transmission's longer slab r²SCAN leaves a force of 0.17 eV/Å on a relaxed atom.", "r²SCAN": 0.053, "PBEsol": 0.053, "LAK": 0.053}, {"member": "N", "note": "The clean boundary has 0.466 fΩ m² in r²SCAN. In r²SCAN and PBEsol and LAK this cell or the clean one lacks the second, refined self-consistent run, so their difference is less sure. In the transmission's longer slab r²SCAN leaves a force of 0.16 eV/Å on a relaxed atom.", "r²SCAN": 0.022, "PBEsol": 0.02, "LAK": 0.024}, {"member": "Ni", "note": "The clean boundary has 0.466 fΩ m² in r²SCAN. In r²SCAN and PBEsol and LAK this cell or the clean one lacks the second, refined self-consistent run, so their difference is less sure. In the transmission's longer slab r²SCAN leaves a force of 0.16 eV/Å on a relaxed atom.", "r²SCAN": 0.031, "PBEsol": 0.029, "LAK": 0.031}, {"member": "O", "note": "The clean boundary has 0.466 fΩ m² in r²SCAN. In r²SCAN and PBEsol and LAK this cell or the clean one lacks the second, refined self-consistent run, so their difference is less sure. In the transmission's longer slab r²SCAN leaves a force of 0.16 eV/Å on a relaxed atom.", "r²SCAN": 0.058, "PBEsol": 0.055, "LAK": 0.061}, {"member": "P", "note": "The clean boundary has 0.466 fΩ m² in r²SCAN. In r²SCAN and PBEsol and LAK this cell or the clean one lacks the second, refined self-consistent run, so their difference is less sure. In the transmission's longer slab r²SCAN leaves a force of 0.16 eV/Å on a relaxed atom.", "r²SCAN": 0.07, "PBEsol": 0.067, "LAK": 0.073}, {"member": "S", "note": "The clean boundary has 0.466 fΩ m² in r²SCAN. In r²SCAN and PBEsol and LAK this cell or the clean one lacks the second, refined self-consistent run, so their difference is less sure. In the transmission's longer slab r²SCAN leaves a force of 0.17 eV/Å on a relaxed atom.", "r²SCAN": 0.061, "PBEsol": 0.058, "LAK": 0.064}, {"member": "Si", "note": "The clean boundary has 0.466 fΩ m² in r²SCAN. In r²SCAN and PBEsol and LAK this cell or the clean one lacks the second, refined self-consistent run, so their difference is less sure. In the transmission's longer slab r²SCAN leaves a force of 0.16 eV/Å on a relaxed atom.", "r²SCAN": 0.057, "PBEsol": 0.054, "LAK": 0.06}, {"member": "Sn", "note": "The clean boundary has 0.466 fΩ m² in r²SCAN. In r²SCAN and PBEsol and LAK this cell or the clean one lacks the second, refined self-consistent run, so their difference is less sure. In the transmission's longer slab r²SCAN leaves a force of 0.17 eV/Å on a relaxed atom.", "r²SCAN": 0.103, "PBEsol": 0.103, "LAK": 0.105}, {"member": "Ta", "note": "The clean boundary has 0.466 fΩ m² in r²SCAN. In r²SCAN and PBEsol and LAK this cell or the clean one lacks the second, refined self-consistent run, so their difference is less sure. In the transmission's longer slab r²SCAN leaves a force of 0.17 eV/Å on a relaxed atom.", "r²SCAN": 0.077, "PBEsol": 0.078, "LAK": 0.077}, {"member": "Ti", "note": "The clean boundary has 0.466 fΩ m² in r²SCAN. In r²SCAN and PBEsol and LAK this cell or the clean one lacks the second, refined self-consistent run, so their difference is less sure. In the transmission's longer slab r²SCAN leaves a force of 0.17 eV/Å on a relaxed atom.", "r²SCAN": 0.091, "PBEsol": 0.092, "LAK": 0.091}, {"member": "W", "note": "The clean boundary has 0.466 fΩ m² in r²SCAN. In r²SCAN and PBEsol and LAK this cell or the clean one lacks the second, refined self-consistent run, so their difference is less sure. In the transmission's longer slab r²SCAN leaves a force of 0.17 eV/Å on a relaxed atom.", "r²SCAN": 0.057, "PBEsol": 0.057, "LAK": 0.059}, {"member": "Zn", "note": "The clean boundary has 0.466 fΩ m² in r²SCAN. In r²SCAN and PBEsol and LAK this cell or the clean one lacks the second, refined self-consistent run, so their difference is less sure. In the transmission's longer slab r²SCAN leaves a force of 0.17 eV/Å on a relaxed atom.", "r²SCAN": 0.087, "PBEsol": 0.088, "LAK": 0.086}], "agreement": {"margin": 0.014, "PBEsol against r²SCAN": {"on_each_member's_sign": {"agree": 22, "disagree": 0, "too_close_to_tell": 1}, "on_each_pair's_order": {"agree": 180, "disagree": 0, "too_close_to_tell": 73}, "mean_difference": -0.00191, "mean_absolute_difference_as_percent_of_the_mean_size": 3.8, "mean_absolute_difference_in_changes_between_members_as_percent_of_their_mean_size": 8.8}, "LAK against r²SCAN": {"on_each_member's_sign": {"agree": 20, "disagree": 0, "too_close_to_tell": 1}, "on_each_pair's_order": {"agree": 149, "disagree": 0, "too_close_to_tell": 61}, "mean_difference": 0.000952, "mean_absolute_difference_as_percent_of_the_mean_size": 1.8, "mean_absolute_difference_in_changes_between_members_as_percent_of_their_mean_size": 4.1}, "LDA against r²SCAN": {"on_each_member's_sign": {"agree": 2, "disagree": 0}, "on_each_pair's_order": {"agree": 1, "disagree": 0}, "mean_difference": -0.0155, "mean_absolute_difference_as_percent_of_the_mean_size": 30.7, "mean_absolute_difference_in_changes_between_members_as_percent_of_their_mean_size": 28.3}}}, {"quantity": "the added specific resistance at 4.18 guests per nm², in fΩ m²", "methods_and_checks": [{"for": ["Ag", "Al", "B", "C", "Cl", "Cu", "F", "H", "Mg", "Mo", "N", "Ni", "O", "P", "S", "Si", "Sn", "Ta", "Ti", "W", "Zn"], "about": "Landauer transmission from plane-wave DFT, in r²SCAN, PBEsol and LAK (the meta-GGA of Lebeda, Aschebrock and Kümmel), across one flat, ordered boundary that r²SCAN relaxed from potentials' proposals. The resistance leaves out the perfect crystals' ballistic one. We found no usable measurement of what a known amount of an impurity adds to a boundary's resistance. On elemental metals' clean boundaries this method missed its lab check, as in earlier studies, since real polycrystals resisted up to several times as much. The guests are an ordered array, relaxed from the lowest site that a dilute search found."}, {"for": ["Co", "Mn"], "about": "The resistance leaves out the perfect crystals' ballistic one. We found no usable measurement of what a known amount of an impurity adds to a boundary's resistance. On elemental metals' clean boundaries this method missed its lab check, as in earlier studies, since real polycrystals resisted up to several times as much. The guests are an ordered array, relaxed from the lowest site that a dilute search found."}], "members": [{"member": "Ag", "note": "The clean boundary has 0.466 fΩ m² in r²SCAN. In r²SCAN and PBEsol and LAK this cell or the clean one lacks the second, refined self-consistent run, so their difference is less sure. In the transmission's longer slab r²SCAN leaves a force of 0.17 eV/Å on a relaxed atom.", "r²SCAN": 0.239, "PBEsol": 0.236, "LAK": 0.244}, {"member": "Al", "note": "The clean boundary has 0.466 fΩ m² in r²SCAN. In r²SCAN and PBEsol and LAK this cell or the clean one lacks the second, refined self-consistent run, so their difference is less sure. In the transmission's longer slab r²SCAN leaves a force of 0.16 eV/Å on a relaxed atom.", "r²SCAN": 0.28, "PBEsol": 0.274, "LAK": 0.289}, {"member": "B", "note": "The clean boundary has 0.466 fΩ m² in r²SCAN. In r²SCAN and PBEsol and LAK this cell or the clean one lacks the second, refined self-consistent run, so their difference is less sure. In the transmission's longer slab r²SCAN leaves a force of 0.16 eV/Å on a relaxed atom.", "r²SCAN": 0.012, "PBEsol": 0.007, "LAK": 0.017}, {"member": "C", "note": "The clean boundary has 0.466 fΩ m² in r²SCAN. In r²SCAN and PBEsol and LAK this cell or the clean one lacks the second, refined self-consistent run, so their difference is less sure. In the transmission's longer slab r²SCAN leaves a force of 0.15 eV/Å on a relaxed atom.", "r²SCAN": 0.048, "PBEsol": 0.046, "LAK": 0.05}, {"member": "Cl", "note": "The clean boundary has 0.466 fΩ m² in r²SCAN. From its start at the searched site the grains slid by 0.2 Å, and neighbours' distances changed by up to 1.3 Å. So the boundary has changed its form, and the added resistance includes that. In r²SCAN and PBEsol and LAK this cell or the clean one lacks the second, refined self-consistent run, so their difference is less sure. In the transmission's longer slab r²SCAN leaves a force of 0.17 eV/Å on a relaxed atom.", "r²SCAN": 0.236, "PBEsol": 0.232, "LAK": 0.243}, {"member": "Co", "r²SCAN": 0.147, "PBEsol": 0.093, "LDA": 0.093}, {"member": "Cu", "note": "The clean boundary has 0.466 fΩ m² in r²SCAN. In r²SCAN and PBEsol and LAK this cell or the clean one lacks the second, refined self-consistent run, so their difference is less sure. In the transmission's longer slab r²SCAN leaves a force of 0.17 eV/Å on a relaxed atom.", "r²SCAN": 0.197, "PBEsol": 0.195, "LAK": 0.2}, {"member": "F", "note": "The clean boundary has 0.466 fΩ m² in r²SCAN. From its start at the searched site the grains slid by 0.1 Å, and neighbours' distances changed by up to 1.5 Å. So the boundary has changed its form, and the added resistance includes that. In r²SCAN and PBEsol and LAK this cell or the clean one lacks the second, refined self-consistent run, so their difference is less sure. In the transmission's longer slab r²SCAN leaves a force of 0.17 eV/Å on a relaxed atom.", "r²SCAN": 0.264, "PBEsol": 0.26, "LAK": 0.273}, {"member": "H", "note": "The clean boundary has 0.466 fΩ m² in r²SCAN. In r²SCAN and PBEsol and LAK this cell or the clean one lacks the second, refined self-consistent run, so their difference is less sure. In the transmission's longer slab r²SCAN leaves a force of 0.16 eV/Å on a relaxed atom.", "r²SCAN": 0.018, "PBEsol": 0.017, "LAK": 0.019}, {"member": "Mg", "note": "The clean boundary has 0.466 fΩ m² in r²SCAN. In r²SCAN and PBEsol and LAK this cell or the clean one lacks the second, refined self-consistent run, so their difference is less sure. In the transmission's longer slab r²SCAN leaves a force of 0.17 eV/Å on a relaxed atom.", "r²SCAN": 0.33, "PBEsol": 0.324, "LAK": 0.338}, {"member": "Mn", "r²SCAN": 0.202, "PBEsol": 0.136, "LDA": 0.114}, {"member": "Mo", "note": "The clean boundary has 0.466 fΩ m² in r²SCAN. In r²SCAN and PBEsol and LAK this cell or the clean one lacks the second, refined self-consistent run, so their difference is less sure. In the transmission's longer slab r²SCAN leaves a force of 0.17 eV/Å on a relaxed atom.", "r²SCAN": 0.098, "PBEsol": 0.102, "LAK": 0.096}, {"member": "N", "note": "The clean boundary has 0.466 fΩ m² in r²SCAN. In r²SCAN and PBEsol and LAK this cell or the clean one lacks the second, refined self-consistent run, so their difference is less sure. In the transmission's longer slab r²SCAN leaves a force of 0.15 eV/Å on a relaxed atom.", "r²SCAN": 0.068, "PBEsol": 0.061, "LAK": 0.074}, {"member": "Ni", "note": "The clean boundary has 0.466 fΩ m² in r²SCAN. In r²SCAN and PBEsol and LAK this cell or the clean one lacks the second, refined self-consistent run, so their difference is less sure. In the transmission's longer slab r²SCAN leaves a force of 0.16 eV/Å on a relaxed atom.", "r²SCAN": 0.235, "PBEsol": 0.235, "LAK": 0.237}, {"member": "O", "note": "The clean boundary has 0.466 fΩ m² in r²SCAN. In r²SCAN and PBEsol and LAK this cell or the clean one lacks the second, refined self-consistent run, so their difference is less sure. In the transmission's longer slab r²SCAN leaves a force of 0.15 eV/Å on a relaxed atom.", "r²SCAN": 0.143, "PBEsol": 0.13, "LAK": 0.154}, {"member": "P", "note": "The clean boundary has 0.466 fΩ m² in r²SCAN. In r²SCAN and PBEsol and LAK this cell or the clean one lacks the second, refined self-consistent run, so their difference is less sure. In the transmission's longer slab r²SCAN leaves a force of 0.16 eV/Å on a relaxed atom.", "r²SCAN": 0.23, "PBEsol": 0.226, "LAK": 0.232}, {"member": "S", "note": "The clean boundary has 0.466 fΩ m² in r²SCAN. In r²SCAN and PBEsol and LAK this cell or the clean one lacks the second, refined self-consistent run, so their difference is less sure. In the transmission's longer slab r²SCAN leaves a force of 0.16 eV/Å on a relaxed atom.", "r²SCAN": 0.233, "PBEsol": 0.227, "LAK": 0.237}, {"member": "Si", "note": "The clean boundary has 0.466 fΩ m² in r²SCAN. In r²SCAN and PBEsol and LAK this cell or the clean one lacks the second, refined self-consistent run, so their difference is less sure. In the transmission's longer slab r²SCAN leaves a force of 0.17 eV/Å on a relaxed atom.", "r²SCAN": 0.223, "PBEsol": 0.216, "LAK": 0.23}, {"member": "Sn", "note": "The clean boundary has 0.466 fΩ m² in r²SCAN. In r²SCAN and PBEsol and LAK this cell or the clean one lacks the second, refined self-consistent run, so their difference is less sure. In the transmission's longer slab r²SCAN leaves a force of 0.17 eV/Å on a relaxed atom.", "r²SCAN": 0.318, "PBEsol": 0.316, "LAK": 0.326}, {"member": "Ta", "note": "The clean boundary has 0.466 fΩ m² in r²SCAN. In r²SCAN and PBEsol and LAK this cell or the clean one lacks the second, refined self-consistent run, so their difference is less sure. In the transmission's longer slab r²SCAN leaves a force of 0.17 eV/Å on a relaxed atom.", "r²SCAN": 0.12, "PBEsol": 0.119, "LAK": 0.122}, {"member": "Ti", "note": "The clean boundary has 0.466 fΩ m² in r²SCAN. In r²SCAN and PBEsol and LAK this cell or the clean one lacks the second, refined self-consistent run, so their difference is less sure. In the transmission's longer slab r²SCAN leaves a force of 0.17 eV/Å on a relaxed atom.", "r²SCAN": 0.173, "PBEsol": 0.164, "LAK": 0.179}, {"member": "W", "note": "The clean boundary has 0.466 fΩ m² in r²SCAN. In r²SCAN and PBEsol and LAK this cell or the clean one lacks the second, refined self-consistent run, so their difference is less sure. In the transmission's longer slab r²SCAN leaves a force of 0.17 eV/Å on a relaxed atom.", "r²SCAN": 0.091, "PBEsol": 0.091, "LAK": 0.089}, {"member": "Zn", "note": "The clean boundary has 0.466 fΩ m² in r²SCAN. In r²SCAN and PBEsol and LAK this cell or the clean one lacks the second, refined self-consistent run, so their difference is less sure. In the transmission's longer slab r²SCAN leaves a force of 0.17 eV/Å on a relaxed atom.", "r²SCAN": 0.229, "PBEsol": 0.225, "LAK": 0.233}], "agreement": {"margin": 0.014, "PBEsol against r²SCAN": {"on_each_member's_sign": {"agree": 22, "disagree": 0, "too_close_to_tell": 1}, "on_each_pair's_order": {"agree": 221, "disagree": 2, "too_close_to_tell": 30}, "mean_difference": -0.00878, "mean_absolute_difference_as_percent_of_the_mean_size": 5.1, "mean_absolute_difference_in_changes_between_members_as_percent_of_their_mean_size": 12.1}, "LAK against r²SCAN": {"on_each_member's_sign": {"agree": 20, "disagree": 0, "too_close_to_tell": 1}, "on_each_pair's_order": {"agree": 186, "disagree": 0, "too_close_to_tell": 24}, "mean_difference": 0.00462, "mean_absolute_difference_as_percent_of_the_mean_size": 2.8, "mean_absolute_difference_in_changes_between_members_as_percent_of_their_mean_size": 3.7}, "LDA against r²SCAN": {"on_each_member's_sign": {"agree": 2, "disagree": 0}, "on_each_pair's_order": {"agree": 1, "disagree": 0}, "mean_difference": -0.071, "mean_absolute_difference_as_percent_of_the_mean_size": 40.7, "mean_absolute_difference_in_changes_between_members_as_percent_of_their_mean_size": 61.8}}}]}